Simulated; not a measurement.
{"material": "amorphous Ta₀.₉Si₀.₁O₂.₄₅ on GaN", "family": "amorphous insulators on GaN and silicon carbide", "design": {"channel": "GaN", "host": "Ta", "guest": "Si", "share": 0.1, "nitrogen": 0}, "what": "one cell of amorphous Ta₀.₉Si₀.₁O₂.₄₅", "formula": "Ta26O71Si3", "method": "Quenched from the melt with the learned potential PET-MAD, which also gave the vibrations, and relaxed with its cell in r²SCAN (our DFT code). The gap with vibrations is from one snapshot, so its difference from the gap at rest is noisy. A gap is at Γ. It passes over one filled level for every 20 anions, and up to as many empty ones that are spread over fewer than ten atoms. The optical permittivity is from r²SCAN in VASP.", "check_against_measurements": {"summary": "Barriers for holes were compared with 18 photoemission values from three groups, mostly of simple oxides on GaN. A change of insulator within one group's values was 0.63 eV off, against 1.03 eV for predicting no change, but among the metal oxides alone it was hardly better than predicting no change. Barriers for electrons failed the same check (1.6 eV off, no better than no change), and oxynitrides, the interface's own dipole and the other properties are unchecked.", "properties": {"barrier for holes": {"bar": "missed, with an error in a change of 0.63 eV, where 0.5 was allowed and predicting no change gives 1.03", "least_change_taken_as_resolved": "0.65 eV"}}, "failed": {"barrier for electrons": "an error in a change of 1.63 eV, against a bar of 0.50 and 1.60 for predicting no change"}}, "known_limit": "Against 12 measured cases on GaN and SiC, ten of this method's conduction edges were within about 0.8 eV, as often high as low. MgO's was about 3 eV too low, and that of an oxide of Al and Ti 1.5 eV too high. So a change in the barrier for electrons between insulators was no better than predicting none.", "caveats": ["By our own rule, a cell is partly crystallised if its cations' strongest Bragg peak is over half a perfect crystal's. Glassy ones have 0.15 to 0.4 of it, and some lie between.", "The hybrid's gaps of these glasses can miss those of real films by about 2 eV either way. Silica's is 9.9 eV against a measured 8.9 (Afanas'ev and Stesmans, 2000), and MgO's barriers on GaN are 2.3 eV for holes and 0.1 for electrons, against a measured 1.2 and 2.8 (Supardan and colleagues, 2019)."], "quench_ps": 13.8, "partly_crystallised": false, "density_g_cm3": 6.653, "optical_permittivity_zz": 3.917, "gap_ev": {"r2scan": 4.014, "hse06": 5.07, "dielectric_dependent_pbe0": 5.885, "dielectric_dependent_pbe0_with_vibrations": 5.632}, "cations": {"Si": {"anions_around": 4.0, "median_bond_angstrom": 1.628}, "Ta": {"anions_around": 5.577, "median_bond_angstrom": 1.944}}, "largest_force_left_ev_angstrom": 0.041, "structure_from_learned_potential": {"lattice_angstrom": [[11.387, 0.0, 0.0], [0.0, 11.387, 0.0], [0.0, 0.0, 11.387]], "sites_fractional": [["Si", 0.1976, 0.2979, 0.985], ["O", 0.104, 0.4101, 0.7018], ["O", 0.7076, 0.4998, 0.923], ["O", 0.4182, 0.1529, 0.8662], ["Ta", 0.5815, 0.5889, 0.0207], ["Ta", 0.6477, 0.384, 0.2121], ["Ta", 0.9582, 0.0044, 0.6426], ["Ta", 0.3223, 0.6936, 0.8679], ["O", 0.9431, 0.9269, 0.2714], ["O", 0.7206, 0.5699, 0.7127], ["O", 0.2149, 0.2368, 0.549], ["Ta", 0.3448, 0.9855, 0.2145], ["O", 0.3894, 0.0899, 0.3312], ["O", 0.1447, 0.3891, 0.3572], ["O", 0.9692, 0.6344, 0.7348], ["Ta", 0.13, 0.4152, 0.2008], ["Ta", 0.0475, 0.5015, 0.8234], ["O", 0.3984, 0.9295, 0.5771], ["Ta", 0.3031, 0.0935, 0.5675], ["O", 0.1772, 0.9846, 0.2552], ["O", 0.7914, 0.0109, 0.6599], ["O", 0.5498, 0.369, 0.81], ["O", 0.463, 0.1421, 0.5527], ["O", 0.5769, 0.2456, 0.2502], ["O", 0.3242, 0.0371, 0.057], ["Ta", 0.9974, 0.6999, 0.5727], ["O", 0.7822, 0.5053, 0.4953], ["O", 0.7565, 0.9957, 0.9624], ["Ta", 0.0786, 0.9373, 0.3813], ["Ta", 0.8051, 0.628, 0.8509], ["Si", 0.6365, 0.9701, 0.2321], ["O", 0.711, 0.8416, 0.2154], ["O", 0.0352, 0.1249, 0.7226], ["O", 0.6678, 0.6874, 0.3816], ["Ta", 0.8102, 0.3464, 0.4738], ["Ta", 0.4842, 0.2851, 0.9347], ["O", 0.5859, 0.9368, 0.7773], ["Ta", 0.3043, 0.0222, 0.8889], ["O", 0.8961, 0.7911, 0.058], ["O", 0.5534, 0.4204, 0.0602], ["Ta", 0.9732, 0.654, 0.1286], ["O", 0.5399, 0.5424, 0.5362], ["O", 0.4678, 0.6507, 0.1314], ["O", 0.1183, 0.6978, 0.1763], ["O", 0.8726, 0.6807, 0.2605], ["O", 0.1869, 0.6066, 0.8356], ["Ta", 0.8732, 0.9373, 0.1271], ["O", 0.9465, 0.6017, 0.9597], ["O", 0.1782, 0.1779, 0.913], ["O", 0.4523, 0.6014, 0.9078], ["O", 0.3731, 0.8724, 0.8469], ["O", 0.7315, 0.2327, 0.8533], ["Ta", 0.3132, 0.6729, 0.1872], ["O", 0.9714, 0.029, 0.4786], ["O", 0.8425, 0.7174, 0.5399], ["Ta", 0.7549, 0.1764, 0.0122], ["Ta", 0.1379, 0.3907, 0.5339], ["O", 0.2464, 0.5098, 0.1464], ["O", 0.9189, 0.1905, 0.9534], ["O", 0.161, 0.2728, 0.1227], ["O", 0.3322, 0.3407, 0.9784], ["O", 0.7956, 0.7836, 0.7833], ["O", 0.6003, 0.7686, 0.6059], ["O", 0.5123, 0.957, 0.1693], ["O", 0.1092, 0.4025, 0.9467], ["O", 0.6821, 0.7044, 0.9488], ["Ta", 0.7227, 0.3821, 0.785], ["O", 0.7836, 0.3755, 0.3105], ["Ta", 0.6832, 0.6341, 0.5422], ["Si", 0.7304, 0.6996, 0.2565], ["O", 0.885, 0.4416, 0.8142], ["Ta", 0.5407, 0.1718, 0.4071], ["O", 0.0291, 0.8565, 0.646], ["Ta", 0.7488, 0.9358, 0.806], ["O", 0.2744, 0.0636, 0.722], ["O", 0.5519, 0.4763, 0.307], ["O", 0.1969, 0.9969, 0.4851], ["Ta", 0.4279, 0.48, 0.431], ["O", 0.9914, 0.017, 0.0571], ["O", 0.7477, 0.3347, 0.6352], ["O", 0.2873, 0.464, 0.5295], ["O", 0.6161, 0.0214, 0.3613], ["O", 0.335, 0.822, 0.2548], ["O", 0.4406, 0.3182, 0.417], ["O", 0.9699, 0.3238, 0.4999], ["O", 0.7421, 0.0539, 0.1672], ["O", 0.6911, 0.5986, 0.1606], ["O", 0.3464, 0.5921, 0.3334], ["Ta", 0.0279, 0.081, 0.8942], ["O", 0.9871, 0.4869, 0.1664], ["O", 0.0713, 0.7833, 0.4342], ["Ta", 0.4753, 0.8434, 0.6832], ["O", 0.0612, 0.5559, 0.526], ["O", 0.7678, 0.3109, 0.0971], ["O", 0.5849, 0.1856, 0.0195], ["O", 0.1526, 0.9606, 0.8991], ["O", 0.2878, 0.7342, 0.0232], ["O", 0.6879, 0.2247, 0.4586], ["O", 0.9272, 0.9668, 0.8245], ["O", 0.3802, 0.7088, 0.7059]]}, "structure_after_r2scan": {"lattice_angstrom": [[11.095, 0.032, 0.036], [0.032, 11.365, 0.122], [0.036, 0.122, 11.73]], "sites_fractional": [["Si", 0.205, 0.2962, 0.9842], ["O", 0.1065, 0.4128, 0.6972], ["O", 0.6994, 0.5037, 0.9142], ["O", 0.4296, 0.1445, 0.8608], ["Ta", 0.588, 0.5894, 0.0276], ["Ta", 0.6616, 0.3824, 0.2143], ["Ta", 0.9524, 0.0028, 0.6429], ["Ta", 0.323, 0.6907, 0.875], ["O", 0.9457, 0.9382, 0.2704], ["O", 0.7146, 0.5692, 0.7076], ["O", 0.217, 0.2411, 0.5577], ["Ta", 0.343, 0.9887, 0.2085], ["O", 0.3949, 0.0958, 0.3141], ["O", 0.1448, 0.3865, 0.3582], ["O", 0.9727, 0.6329, 0.7303], ["Ta", 0.1354, 0.4079, 0.2031], ["Ta", 0.0496, 0.4958, 0.8184], ["O", 0.3825, 0.9241, 0.5882], ["Ta", 0.2982, 0.0939, 0.5785], ["O", 0.1762, 0.9942, 0.2636], ["O", 0.7826, 0.0097, 0.6679], ["O", 0.5317, 0.3815, 0.7903], ["O", 0.4602, 0.1319, 0.5456], ["O", 0.588, 0.2457, 0.2547], ["O", 0.3228, 0.0353, 0.0536], ["Ta", 0.0003, 0.7017, 0.5742], ["O", 0.7811, 0.5011, 0.4998], ["O", 0.748, 0.997, 0.9597], ["Ta", 0.0746, 0.9452, 0.3866], ["Ta", 0.8088, 0.6258, 0.8522], ["Si", 0.6364, 0.9646, 0.2337], ["O", 0.7166, 0.8388, 0.2172], ["O", 0.0331, 0.1247, 0.7157], ["O", 0.6732, 0.6842, 0.3804], ["Ta", 0.8096, 0.3422, 0.4785], ["Ta", 0.4977, 0.2745, 0.9204], ["O", 0.5796, 0.926, 0.7807], ["Ta", 0.299, 0.0184, 0.891], ["O", 0.9128, 0.8019, 0.0617], ["O", 0.5699, 0.4243, 0.069], ["Ta", 0.9762, 0.6532, 0.1246], ["O", 0.5381, 0.5418, 0.5314], ["O", 0.4738, 0.6563, 0.1332], ["O", 0.1226, 0.6948, 0.175], ["O", 0.8834, 0.6808, 0.259], ["O", 0.186, 0.6052, 0.8401], ["Ta", 0.8777, 0.9444, 0.1291], ["O", 0.9459, 0.6077, 0.9576], ["O", 0.1774, 0.1792, 0.9121], ["O", 0.4577, 0.6012, 0.9181], ["O", 0.3636, 0.8677, 0.8482], ["O", 0.687, 0.2591, 0.8771], ["Ta", 0.3141, 0.6737, 0.1871], ["O", 0.9576, 0.0272, 0.4825], ["O", 0.8424, 0.7201, 0.5407], ["Ta", 0.7472, 0.1733, 0.0139], ["Ta", 0.1385, 0.3936, 0.5306], ["O", 0.2539, 0.5044, 0.152], ["O", 0.8955, 0.1959, 0.9141], ["O", 0.1687, 0.2712, 0.1187], ["O", 0.3453, 0.3322, 0.9743], ["O", 0.7937, 0.7799, 0.7801], ["O", 0.5972, 0.7704, 0.5972], ["O", 0.5117, 0.9478, 0.171], ["O", 0.1142, 0.3987, 0.9403], ["O", 0.6969, 0.7052, 0.9581], ["Ta", 0.703, 0.3989, 0.7724], ["O", 0.796, 0.3739, 0.3172], ["Ta", 0.6826, 0.6349, 0.5392], ["Si", 0.7372, 0.6972, 0.2582], ["O", 0.8814, 0.4473, 0.816], ["Ta", 0.538, 0.168, 0.4017], ["O", 0.0302, 0.8568, 0.6472], ["Ta", 0.746, 0.9312, 0.8115], ["O", 0.2703, 0.0645, 0.7308], ["O", 0.5611, 0.4726, 0.3079], ["O", 0.191, 0.01, 0.488], ["Ta", 0.432, 0.4789, 0.424], ["O", 0.9737, 0.0481, 0.0519], ["O", 0.7522, 0.3268, 0.6425], ["O", 0.2899, 0.466, 0.5237], ["O", 0.6184, 0.0172, 0.3582], ["O", 0.3285, 0.8234, 0.2491], ["O", 0.4392, 0.315, 0.4129], ["O", 0.9725, 0.3178, 0.5043], ["O", 0.7369, 0.05, 0.1637], ["O", 0.7024, 0.5977, 0.1644], ["O", 0.3493, 0.5933, 0.3309], ["Ta", 0.02, 0.0916, 0.8824], ["O", 0.9937, 0.4848, 0.1596], ["O", 0.0746, 0.7901, 0.4377], ["Ta", 0.4728, 0.8375, 0.6841], ["O", 0.0608, 0.5577, 0.5249], ["O", 0.7817, 0.2943, 0.1067], ["O", 0.5755, 0.181, 0.0362], ["O", 0.1434, 0.9636, 0.9077], ["O", 0.288, 0.7304, 0.0249], ["O", 0.686, 0.2223, 0.4612], ["O", 0.927, 0.9651, 0.8237], ["O", 0.3866, 0.7002, 0.7166]]}, "run_times": ["r²SCAN and HSE06 on the channel's crystal in our DFT code (4 atoms): 11 s on 16 vCPUs (Intel Xeon).", "melt, quench and vibrations of the glass with PET-MAD, 6 runs (100 atoms): 1,555 to 1,980 s each on 4 vCPUs (AMD EPYC).", "r²SCAN relaxation of the glass in our DFT code, 6 runs (100 atoms): 198 to 371 s each on 16 vCPUs (AMD EPYC, Intel Xeon).", "levels of the glass in our DFT code, once with HSE06 and twice with dielectric-dependent PBE0, 6 runs (100 atoms): 230 to 503 s each on 16 vCPUs (AMD EPYC, Intel Xeon).", "melt and quench of the insulator on the channel with PET-MAD, 10 runs (284 atoms): 719 to 1,578 s each on 16 vCPUs (AMD EPYC, Intel Xeon).", "r²SCAN relaxation of the stack in our DFT code, 10 runs (374 atoms): 384 to 669 s each on 16 vCPUs (AMD EPYC, Intel Xeon)."]}